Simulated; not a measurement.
{"formula": "YZnSbO", "space_group": "P4/nmm", "property": "refractive index and optical absorption", "method": {"name": "r²SCAN by independent particles, moved to HSE06's gap, without excitons, local fields, phonons or spin–orbit coupling", "program": "dft", "known_error": "In our tests on 54 crystals with direct gaps over 1.2 eV, it missed the refractive index measured below the gap by 3% on average, while Abbe numbers were about a quarter too high, and absorption near the edge was often only half the measured."}, "notes": ["If p, d or f levels of Sb form a band edge, spin–orbit coupling mixes them, which can brighten a weak or forbidden transition, though not one that parity forbids, and can shrink the spread between polarisations.", "The remaining notes are on the crystal's structure and ground state.", "With spin–orbit coupling a gap in r²SCAN is usually too narrow, so it needn't be nearer the real one than the gap without."], "caution": "Some of these results are doubtful; see the notes after them.", "structure": {"origin_choice": 2, "cell": {"a": 4.068, "c": 9.431}, "sites": [["Y", "2c", 0.25, 0.25, 0.3916], ["Zn", "2a", 0.75, 0.25, 0], ["Sb", "2c", 0.25, 0.25, 0.8122], ["O", "2b", 0.75, 0.25, 0.5]], "relaxed_in": "r²SCAN", "starting_structure": "a calculated one from the Alexandria database"}, "values": {"refractive_index_at_long_wavelengths": 3.26, "electronic_permittivity": 10.6, "refractive_index_at_589_nm": 3.84, "refractive_index_at_589_nm_by_polarisation": {"across c": 3.94, "along c": 3.64}, "birefringence_at_long_wavelengths": 0.106, "birefringence_at_589_nm": 0.308, "abbe_number": null, "onset_of_direct_absorption_at_1_per_μm_eV": 2.2, "onset_above_band_gap_eV": 1.42, "onset_of_direct_absorption_at_10_per_μm_eV": 2.62, "direct_absorption_at_589_nm_per_μm": 0.55, "efficiency_of_an_ideal_solar_cell_0.5_μm_thick_by_direct_absorption_percent": 5.9}, "ground_state": {"method": "r²SCAN", "program": "dft", "energy_above_hull_meV_per_atom": 13, "magnetic_order": "none"}, "notes_on_the_results": {"notes": ["Every transition is moved up by 0.37 eV, which makes the least direct gap 1.20 eV, as in HSE06. The band gap in HSE06 is 0.78 eV, and without phonons nothing is absorbed between the two.", "The transition across r²SCAN's least direct gap, at Γ, is forbidden or nearly so: its Kane energy 2|p|²/m is under 0.01 eV. The first transition at that point whose mean Kane energy is 1 eV or more lies 1.55 eV higher.", "Direct absorption that is under 1 per μm, but can still matter in a thick piece, begins at the least direct gap of 1.20 eV.", "Some polarisation reaches 1 per μm at 2.20 eV, and at 2.37 eV all of them do, a spread of 0.18 eV. By axis, it is first reached at 2.20 eV across c and 2.37 eV along c.", "Up to 8 eV, the mean ε₂, smoothed by 0.1 eV, has a peak of 28 at 4.0 eV.", "Light of 589 nm lies above the direct gap, so the index there is the real part of a complex one, which we haven't tested and which can change fast with the wavelength. The mean index rises by 0.6156 from 656 to 486 nm, for an Abbe number of 4.6, which doesn't count, since the crystal absorbs at or near those wavelengths.", "Sunlight (AM1.5G) offers 55.7 mA/cm² above the band gap of 0.78 eV, of which a film 500 nm thick on a mirror, with no reflection at its front, absorbs 13.8 by direct transitions. With only the radiative loss of a perfect absorber with that gap, a film's efficiency would be 5.9%. With so indirect a gap a real film also absorbs with a phonon's help, as silicon does, and could be far more efficient.", "Spin–orbit coupling, which is left out, narrows the least direct gap by 0.23 eV, and may move the onsets by as much. The absorption at 589 nm could then be much stronger.", "The onsets share the error of HSE06's gap. In our tests on 27 semiconductors to which it gave under 1 eV, HSE06 missed the measured gap by 0.2 eV on average.", "The remaining notes are on the crystal's structure and ground state.", "In r²SCAN, a gap as narrow as this crystal's is often half the real one, or less."]}, "run_times": {"this_property": ["HSE06 single point with band energies (8 atoms, 147 k-points, bands at 9 k-points): 26 s on 16 vCPUs (AMD EPYC).", "r²SCAN single point with independent-particle optics, 2 runs (8 atoms, 196 k-points): 12 s (1 k-point for the optics, 22 empty bands) and 2.8 min (41 empty bands, k·p interpolation between the k-points) on 4 vCPUs (AMD EPYC).", "Together these used 19 vCPU-minutes."]}}